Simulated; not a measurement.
{"property": "migration barrier of a dopant or an impurity", "host": "AlN", "host_structure": "wurtzite", "guest": "Ag", "defect": "interstitial Ag", "charge": 1, "unpaired_electrons": 0, "choice_of_charge": "A rough first look in r²SCAN tried the charges +2, +1 and 0. This one was taken as the lowest of those over part of the gap. It needn't be the stable one at a given Fermi level.", "definition": "The highest point of the lowest path that was found on which the guest can travel without end in at least one direction, counted from the defect's lowest form (a form is a relaxed local minimum), at a fixed charge and spin. As for diffusion in equilibrium, the path needn't pass through that form, though a guest that starts there has to get out of it first. The guest may take a host atom's site while that atom stays beside it (within 3.3 Å for the lowest form, unless the path has a lower one, and about 4.7 Å on the way, or 0.3 Å more in the larger cell). It leaves out the energy to form the defect, and any trapping at others.", "method": "Plane-wave PAW DFT in our DFT code, on the host's r²SCAN lattice, with the supercell fixed and all atoms free. Forms were relaxed from many starts and joined by climbing-image elastic bands, in r²SCAN at 420 eV, in 96 sites with one mean-value k-point. The search then went on from its low forms and hops in 300 sites with the Γ point. In all it took 87 relaxations and 63 bands in r²SCAN. r²SCAN's barrier is from single points on the deciding structures, at 520 eV with one mean-value k-point. HSE06's adds to each of those the change from r²SCAN to HSE06 in the 96-site cell, where both relaxed the forms and the bands. HSE06 had no search of its own. The barrier has no spin polarisation. Single points at 420 eV, with the searches' k-points, then tested the lowest form and the highest saddle against r²SCAN's triplet and, if that lay under 2.5 eV above, against a start with opposite spins. Warnings about magnetism can come from those. A charged cell has a uniform background, and no correction, which would nearly cancel in a barrier. There is no zero-point, thermal, spin–orbit or added dispersion term.", "known_errors": "Against measured barriers of interstitials, r²SCAN missed 13 in covalent semiconductors, mostly silicon, by 0.11 eV on average (at worst 0.75 too low); 5 of H, Li and He in TiO₂, SnO₂ and In₂O₃ by 0.42 eV on average (at worst 1.15 too low); and 10 loosely measured ones, most in nitrides, by 0.43 eV on average (at worst 1.15 too low). HSE06 did about as well. None was of a halogen or in HfO₂, ZrO₂ or Al₂O₃, and a measured barrier can include trapping or be along a harder direction. The search can miss a lower form or path. A second one, with other random starts and twice the effort, moved 3 of 97 barriers by over 0.1 eV. VASP, on the same structures, came within 0.02 eV of 18 r²SCAN barriers of closed-shell defects in hosts with a gap, on average, and 0.11 at worst.", "migration_barrier_eV": {"r2SCAN": 0.91, "HSE06": 0.9}, "r2SCAN_barrier_is_for_travel": "within the (0 0 1) plane", "directions": {"about": "These are r²SCAN's as relaxed, and those by extent count from form A. Directions and planes are in the conventional cell, and stand for their equivalents, which together may span more dimensions than one path does. All but the lowest had a lighter search, and so are upper bounds.", "r2SCAN_barriers_by_extent_of_travel_eV": {"within the (0 0 1) plane": 0.91, "in all three dimensions": 1.78}}, "path": {"about": "Structures and energies here are r²SCAN's as relaxed, before the final single points, and energies count from form A. A letter stands for all of a form's copies by symmetry, and a hop may be taken either way. Up to five of the lowest forms are listed, with those on the path. Other atoms than those named may lie well off their sites.", "forms": {"A": {"r2SCAN_energy_eV": 0.0, "is": "Ag between the sites. Nearest to the guest are 1 N at 2.04 Å, 1 Al at 2.23 Å, 2 N at 2.30 Å, 2 Al at 2.47 Å and 2 N at 2.55 Å."}, "B": {"r2SCAN_energy_eV": 1.19, "is": "Ag 0.6 Å from a site of Al, with a displaced Al atom 2.3 Å from it. Nearest to the guest are 1 N at 2.01 Å, 1 Al at 2.30 Å and 3 N at 2.31 to 2.42 Å."}, "C": {"r2SCAN_energy_eV": 1.21, "is": "Ag between the sites. Nearest to the guest are 3 N at 2.13 Å, 6 Al at 2.31 to 2.45 Å and at least 3 N at 2.50 Å."}, "D": {"r2SCAN_energy_eV": 1.25, "is": "Ag between the sites. Nearest to the guest are 2 N at 1.97 to 2.03 Å, 3 Al at 2.23 to 2.45 Å and 1 N at 2.40 Å."}}, "hops": [{"hop": 1, "between": ["A", "A"], "largest_moves": "Ag by 1.5 Å, Al by 1.0 Å and Al by 1.0 Å", "r2SCAN_energies_along_it_eV": [0.0, 0.63, 0.91, 0.83, 0.35, 0.0], "is_the_highest": true}, {"hop": 2, "between": ["A", "A"], "largest_moves": "Ag by 1.6 Å", "r2SCAN_energies_along_it_eV": [0.0, 0.17, 0.34, 0.17, 0.0]}], "a_sequence_of_hops_that_repeats": [1, 2], "at_the_highest_saddle": "Nearest to the guest are 3 N at 2.18 to 2.20 Å, 3 Al at 2.37 to 2.38 Å, 3 N at 2.57 to 2.69 Å and 1 Al at 2.58 Å."}, "r2SCAN_as_relaxed_by_sites_in_the_supercell_eV": {"96": 0.74, "300": 0.91, "96, for the larger cell's form and saddle": 0.74}, "structures": {"about": "The cells are the host's r²SCAN ones. The atoms are those within 4.5 Å of the guest, in Å from it, as r²SCAN relaxed them. The saddle needn't lie beside the lowest form.", "space_group": "P6_3mc (186)", "conventional_cell_ang": [[3.107, 0.0, 0.0], [-1.553, 2.69, 0.0], [0.0, 0.0, 4.978]], "supercell_ang": [[0.0, 0.0, 14.935], [15.533, 0.0, 0.0], [-7.767, 13.452, 0.0]], "lowest_form": ["Ag 0.00 0.00 0.00", "N 0.85 -0.49 1.79", "Al 0.92 -0.53 -1.96", "N 0.83 1.37 -1.65", "N -0.78 -1.40 -1.65", "Al 0.87 1.41 1.83", "Al -0.79 -1.46 1.83", "N -2.28 -0.49 1.02", "N -0.71 2.22 1.02", "Al -2.35 -0.48 -0.94", "Al -0.75 2.28 -0.94", "N -2.29 1.32 -1.51", "Al -2.29 1.32 1.62", "N 2.47 -1.42 -1.65", "Al 2.43 -1.40 1.73", "Al 2.37 2.21 -0.90", "Al -0.73 -3.16 -0.90", "N 2.37 2.21 1.02", "N -0.73 -3.16 1.02", "Al 0.82 1.46 -3.55", "Al -0.86 -1.44 -3.55", "N 0.85 -0.49 -3.89", "N 0.83 1.42 3.67", "N -0.82 -1.43 3.67", "Al 3.93 -0.48 -0.90", "Al 2.38 -3.16 -0.90", "N 3.91 -0.49 1.00", "N 2.38 -3.15 1.00", "Al 0.83 -0.48 3.97", "Al -2.31 1.33 -3.41", "N -3.87 -1.38 -1.50", "N -0.74 4.04 -1.50", "N 3.92 1.31 -1.50", "N 0.82 -4.05 -1.50", "N -2.28 1.32 3.52", "Al -0.73 4.03 1.61", "Al -3.85 -1.38 1.61", "Al 3.92 1.31 1.61", "Al 0.83 -4.05 1.61"], "highest_saddle": ["Ag 0.00 0.00 0.00", "N -1.09 1.16 1.49", "N 0.46 -1.52 1.49", "N -1.17 -0.67 -1.74", "Al -1.17 -0.68 1.95", "Al -1.11 1.24 -1.70", "Al 0.52 -1.59 -1.70", "N 2.04 1.18 1.04", "Al 2.09 1.21 -0.90", "N 0.54 2.11 -1.59", "N 2.10 -0.59 -1.59", "Al 0.48 2.09 1.75", "Al 2.05 -0.63 1.75", "Al -2.63 -1.52 -0.86", "N -2.62 -1.52 1.06", "N -2.69 2.11 -1.56", "N 0.49 -3.39 -1.56", "Al -2.64 2.08 1.69", "Al 0.48 -3.33 1.69", "Al -1.15 -0.67 -3.62", "Al 0.48 3.86 -0.86", "Al 3.59 -1.52 -0.86", "N -1.12 -0.65 3.78", "N 0.48 3.85 1.04", "N 3.57 -1.51 1.04", "Al 0.59 2.15 -3.48", "Al 2.16 -0.57 -3.48", "N -1.08 1.22 -3.86", "N 0.52 -1.55 -3.86", "N 0.53 2.09 3.64", "N 2.08 -0.59 3.64", "Al -4.18 1.17 -0.86", "Al -1.07 -4.21 -0.86", "Al -1.08 1.20 4.12", "N 3.62 2.09 -1.47", "Al 0.50 -1.54 4.13", "N -4.18 1.18 1.04", "N -1.07 -4.21 1.04", "Al 3.60 2.08 1.64", "N -4.18 -0.62 -1.46", "N -2.62 -3.31 -1.46"]}, "warnings_in_any_run_including_those_set_aside": {"cutoff_below_recommended": "The cutoff of 420 eV is below the recommended 500 eV.", "lost_moment": "An atom or the cell lost its initial magnetic moment.", "changed_spin": "The magnetic moment of an atom or the cell changed by 0.2 Bohr magnetons between two SCF runs.", "barrier_in_doubt": "The path is highest at an end point, so it has no barrier, to the accuracy of force_tolerance.", "neb_end_point": "The last end point is at least 0.010 eV higher than another geometry on the same side of the energy maximum, so the barrier from this end point is underestimated."}, "run_times": ["a first look at one charge, with several r²SCAN relaxations side by side, in our DFT code (97 atoms): 173 s on 16 vCPUs (AMD EPYC).", "a stretch of the search, which is many r²SCAN relaxations and elastic bands, in our DFT code, 3 runs (97 to 301 atoms): 695 to 2,525 s each on 16 vCPUs (AMD EPYC).", "r²SCAN single point, in our DFT code, 2 runs (97 atoms): 15 to 18 s each on 16 vCPUs (AMD EPYC).", "r²SCAN single point, at the higher cutoff and on the finer mesh, in our DFT code, 2 runs (301 atoms): 44 to 49 s each on 16 vCPUs (AMD EPYC).", "relaxations in r²SCAN and then in HSE06, in our DFT code (97 atoms): 71 s on 16 vCPUs (AMD EPYC).", "elastic bands in r²SCAN and then in HSE06, with their ends' relaxations, in our DFT code (97 atoms): 353 s on 16 vCPUs (AMD EPYC).", "HSE06 single point, in our DFT code (97 atoms): 45 s on 16 vCPUs (AMD EPYC).", "r²SCAN single points that test a closed shell against spin-polarised states, in our DFT code, 3 runs (97 to 301 atoms): 52 to 131 s each on 16 vCPUs (AMD EPYC, Intel Xeon)."]}